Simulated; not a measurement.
{"formula": "Ag2TeS3", "space_group": "Cmc2_1", "property": "relaxed structure and formation energy", "method": {"name": "r²SCAN+rVV10", "program": "dft"}, "notes": ["A learned potential took the relaxation's first steps, and DFT finished it. No distortion of lower symmetry was looked for, except any that an order of spins or orbitals brings, so the crystal may be unstable against one.", "The values with spin–orbit coupling rest on a further run, with no atom moved. All the others leave it out.", "The hull is built from a list of measured and predicted phases of these elements, in the same method. Most of those were relaxed by a learned potential and then loosely by DFT, which in a few left the potential's cell as it was.", "In our tests the cohesive energies of 22 transition metals missed by 0.4 eV per atom on average, and a compound carries its elements' errors in proportion.", "A label such as S1 counts that element's sites, in the structure's order.", "The formation energy is relative to fcc Ag, trigonal Te and orthorhombic S₈.", "r²SCAN+rVV10 puts Cu's and Ag's filled d levels too high, so such a compound's gap is typically 0.6 to 1.1 eV too narrow, and can close."], "caution": "Some of these results are doubtful; see the notes after them.", "structure": {"cell": {"a": 11.06, "b": 8.575, "c": 6.36}, "sites": [["Ag", "8b", 0.1581, 0.1452, 0], ["Te", "4a", 0, 0.2896, 0.4658], ["S", "4a", 0, 0.3168, 0.838], ["S", "8b", 0.1772, 0.1384, 0.4011]], "relaxed_in": "r²SCAN+rVV10", "before_relaxation": {"source": "a calculated one from the Alexandria database", "space_group": "Cmc2_1", "cell": {"a": 11.506, "b": 8.451, "c": 6.59}, "sites": [["Ag", "8b", 0.1649, 0.1506, 0], ["Te", "4a", 0, 0.2916, 0.4726], ["S", "4a", 0, 0.3035, 0.8353], ["S", "8b", 0.1731, 0.1421, 0.3904]]}}, "values": {"formation_energy_eV_per_atom": -0.029, "energy_above_hull_meV_per_atom": 56, "cohesive_energy_eV_per_atom": 3.04, "band_gap_eV": 1.63, "gap_is_direct": false, "least_direct_gap_eV": 1.82, "density_g_per_cm3": 4.84, "volume_Å3_per_atom": 25.13, "magnetic_order": "none", "formation_energy_with_spin_orbit_eV_per_atom": -0.022, "band_gap_with_spin_orbit_eV": 1.57, "least_direct_gap_with_spin_orbit_eV": 1.74, "dimensions_of_bonding": 3, "is_polar": true, "nearest_neighbours_Å": {"Te–S": 2.38, "Ag–S": 2.51}, "neighbours": {"Ag": "4 S at 2.51 to 2.68 Å [AgS₄, with angles of 88 to 124°]", "Te": "3 S (1 at 2.38 and 2 at 2.39 Å) [TeS₃ trigonal pyramid]", "S1": "1 Te at 2.38 Å and 2 Ag at 2.51 Å", "S2": "1 Te at 2.39 Å and 3 Ag (1 at 2.52, 1 at 2.56 and 1 at 2.68 Å)"}, "shortest_distances_of_other_pairs_Å": {"Ag–Ag": 3.5}, "lowest_mixture_of_other_formulas": [{"formula": "AgS2", "space_group": "Pa-3", "share_of_atoms": 0.667, "formation_energy_eV_per_atom": -0.093, "structure_is_by_analogy": true}, {"formula": "Ag2S", "space_group": "P2_1/c", "share_of_atoms": 0.167, "formation_energy_eV_per_atom": -0.107, "structure_is_from": "the Materials Project"}, {"formula": "Te", "share_of_atoms": 0.167}], "energy_above_that_mixture_meV_per_atom": 51}, "measured": ["Measured on Ag2TeS3 (Cc): volume 22.90 Å³/atom (diffraction)."], "notes_on_the_results": {"notes": ["In a separate calculation of its elastic constants at 0 K, a strain lowered the structure's energy, so it came out mechanically unstable. These values are for it undistorted.", "Through its 4 S, Ag shares corners with 7 Ag (Ag–S–Ag 88 to 132°) and 4 Te. Through its 3 S, Te shares corners with 8 Ag.", "The crystal lies 56 meV per atom above another structure of this formula, a measured one (COD 1509712) in space group Cc. That structure has a formation energy of −0.085 eV per atom and 22.6 Å³ per atom, and is listed with 12 atoms in its primitive cell. On its own mesh of k-points, that structure's gap is 1.3 eV in r²SCAN+rVV10.", "No moments survive from a start with parallel spins.", "The band gap is indirect, from a point near k = (0, 0.31, 0) to a point near k = (1, 0, 0.43). The least direct gap lies at a point near k = (0, 0.44, 0). Here k is in the reciprocal axes of the conventional cell."], "on_the_method": {"known_error": "On compounds with a large volume per atom in our tests, it missed measured formation enthalpies by 0.06 eV per atom and volumes by 1.7% on average. Its competing phases and elements may have used any of our builds. Put on one zero, their energies agreed within 0.13 meV per atom in nine of ten, but about one magnetic run in fifty ended in another state."}}, "run_times": {"relaxation_and_ground_state": ["The learned potential PET-MAD, first guess at the structure, which DFT may not use (12 atoms): 11 s on 4 vCPUs (AMD EPYC).", "r²SCAN+rVV10 single point, 3 runs (12 atoms): from 9 s (3×3×3 k-mesh) to 20 s (144 k-points) on 4 vCPUs (AMD EPYC), summing to 47 s.", "r²SCAN+rVV10 relaxation (12 atoms, 36 k-points, 10 steps): 15 s on 16 vCPUs (AMD EPYC).", "r²SCAN+rVV10 single point with band energies (12 atoms, 36 k-points, bands at 57 k-points): 12 s on 16 vCPUs (AMD EPYC).", "r²SCAN+rVV10 single point with band energies, 2 runs (12 atoms, 36 k-points): 13 s (bands at 7 k-points) and 17 s (bands at 19 k-points) on 4 vCPUs (AMD EPYC).", "r²SCAN+rVV10+SOC single point with band energies (12 atoms, 3×3×3 k-mesh, bands at 12 k-points): 13 s on 16 vCPUs (AMD EPYC).", "Together these used 17 vCPU-minutes."]}}